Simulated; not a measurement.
{"material": "amorphous Fe₅₅Si₄₅", "nominal_atomic_percent": {"Fe": 55.0, "Si": 45.0}, "how_its_cells_were_made": "The learned potential PET-OMat-S 1.0 cooled 4 melts of about 100 atoms (starting temperature 1500 to 1600 K) at 17 to 18 K/ps, with its pressure corrected to DFT's, to 45% of their starting temperature, and then to 300 K in a few ps. VASP, in r²SCAN at one k-point, with collinear spin from a ferromagnetic start, then relaxed each glass's atoms and volume at 0 K. So fast a quench leaves more disorder than a real glass has, and the composition may really crystallise or unmix.", "cell": "Number 3 of 4. One cell's values scatter about the glass's.", "atoms_in_the_cell": {"Fe": 55, "Si": 45}, "structure": {"method": "A learned potential's quench, relaxed in r²SCAN by VASP.", "cubic_cell_side_angstrom": 10.532, "positions_angstrom": {"Fe": [[0.87, 0.08, 0.18], [8.2, 5.48, 8.82], [8.17, 5.7, 2.14], [10.16, 10.21, 2.29], [5.22, 4.74, 5.25], [2.06, 6.98, 2.95], [10.14, 0.05, 8.67], [5.77, 7.18, 0.96], [8.8, 3.79, 7.16], [2.26, 1.32, 8.7], [4.88, 7.1, 3.48], [0.76, 10.43, 6.55], [6.56, 3.36, 8.91], [6.48, 2.77, 6.27], [7.45, 7.52, 7.35], [4.51, 4.44, 10.41], [6.0, 9.42, 2.36], [5.63, 4.99, 2.33], [8.9, 1.52, 3.38], [1.11, 6.11, 0.83], [2.77, 2.07, 0.79], [9.11, 1.86, 0.89], [10.22, 4.07, 1.0], [1.84, 2.01, 6.02], [9.36, 5.29, 4.81], [2.14, 9.22, 8.56], [9.69, 7.73, 3.07], [2.22, 10.44, 2.3], [4.17, 2.63, 7.45], [2.76, 4.14, 5.74], [4.11, 7.66, 7.52], [0.19, 5.06, 9.06], [1.9, 4.19, 2.44], [7.35, 9.92, 8.98], [8.23, 8.29, 1.12], [5.58, 6.09, 8.94], [10.49, 8.17, 7.24], [1.62, 6.04, 7.18], [0.25, 3.28, 3.92], [4.63, 10.21, 8.71], [6.79, 8.8, 4.92], [0.51, 7.39, 5.12], [6.06, 2.81, 0.88], [8.32, 1.38, 7.23], [2.87, 5.98, 9.4], [9.46, 9.77, 4.92], [6.36, 2.63, 3.76], [4.64, 0.75, 1.43], [3.31, 6.65, 5.44], [9.36, 8.34, 9.31], [2.49, 2.09, 3.53], [5.32, 0.54, 5.84], [2.82, 10.51, 4.75], [2.34, 8.2, 0.5], [0.64, 2.48, 9.93]], "Si": [[0.96, 7.34, 9.28], [2.11, 3.73, 8.09], [4.3, 3.06, 2.41], [6.97, 1.06, 2.1], [8.98, 3.28, 9.43], [7.21, 4.91, 4.16], [0.14, 8.37, 0.98], [6.64, 5.01, 7.12], [3.61, 5.15, 3.64], [9.28, 6.28, 0.23], [7.52, 0.66, 5.1], [8.65, 7.49, 5.27], [7.09, 7.43, 3.01], [8.09, 9.71, 3.1], [10.37, 5.53, 2.75], [5.92, 9.19, 7.14], [6.15, 1.17, 7.96], [7.4, 1.44, 9.99], [7.95, 3.46, 2.18], [3.55, 6.22, 1.27], [3.83, 8.7, 2.18], [4.75, 0.45, 3.62], [0.65, 1.9, 1.93], [8.64, 9.56, 7.08], [1.33, 5.42, 4.58], [5.73, 6.92, 5.83], [3.24, 0.24, 6.94], [8.99, 10.24, 0.17], [4.54, 1.93, 9.75], [7.17, 7.57, 9.64], [4.08, 5.22, 7.41], [6.89, 5.05, 0.23], [4.4, 8.85, 4.93], [0.03, 2.08, 7.64], [1.06, 9.15, 3.91], [2.06, 4.16, 0.05], [5.94, 9.52, 0.14], [9.56, 6.05, 7.0], [0.36, 3.95, 6.2], [0.47, 0.95, 4.37], [4.29, 2.51, 5.05], [8.57, 3.07, 5.0], [4.22, 8.01, 9.76], [2.21, 8.53, 6.22], [3.16, 10.31, 10.49]]}}, "density": {"method": "The volume that VASP's r²SCAN gave after the learned potential's quench.", "known_error": "Against 31 measured amorphous metals it was 3% high on average, and its root-mean-square error in a change was 9%.", "g_per_cm3": 6.16}}